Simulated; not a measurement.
{"reaction": "Sn(NEtMe)4 → Sn(NEtMe)3 + NEtMe", "what": "Loss of NEtMe from tetrakis(ethylmethylamido)tin as a radical, in the gas", "ligands": {"NEtMe": "ethylmethylamido"}, "about": "Each species is calculated as one uncharged molecule in vacuum, in its lowest form found, whatever its form in a real solid, liquid or vapour. Molecules are chosen to fill series, and some have never been made.", "series": ["Loss of NEtMe from M(NEtMe)4 as a radical, in the gas", "Loss of X from SnX4 as a radical, in the gas", "Loss of NEtMe from Sn(NEtMe)Z3 as a radical, in the gas"], "method": {"program": "The DFT code, in Gaussian basis sets, with all electrons and scalar relativity (X2C).", "structures": "Shapes, conformers and spins were searched with the learned potential OrbMol-v2. The lowest few of each spin were then relaxed in PBE0-D3(BJ), which also gave the harmonic vibrations. That used x2c-TZVPPall on C and H, and the energies' basis on other atoms.", "energies": "Single points on those structures, each with a search for lower electronic states, in x2c-TZVPPall (quadruple zeta from K on) with added diffuse functions, and with no counterpoise correction. Open shells are unrestricted, and so is a singlet where that lowers it. Each species has the spin that is lowest in ωB97M-V, which is the main method. ωB97M(2) is a double hybrid.", "thermal_terms": "An ideal gas at 1 bar, of rigid rotors with PBE0-D3(BJ)'s unscaled harmonic vibrations. The entropy of modes under about 100 cm⁻¹ is damped by Grimme's formula. Only one conformer counts, so entropies and free energies of floppy molecules are rough. All the methods share these terms, and the spin–orbit shift.", "charges_and_bond_orders": "Intrinsic charges and spin populations come from the DFT code's own form of intrinsic atomic orbitals, and bond orders are Wiberg–Mayer indices in similar orbitals.", "spin_orbit_coupling": "Its shift is that of self-consistent two-component PBE0, in a triple-zeta basis with spin–orbit core potentials on heavy atoms. A light degenerate radical has its first-order lowering instead, and a free F, Cl or Br atom has its hydride's shift plus that lowering (an atom's from the DFT code's built-in PBE atom)."}, "check_against_measurements": "This reaction counts as unchecked, as the check had too few cases like it. On 36 measured main-group bond enthalpies (nearly all to H, halogens or alkyls, and none of them to Ga or In), ωB97M-V is off by a mean of 10 kJ/mol (3.1%), and passes the marks that were set beforehand.", "check_of_the_search": "Of 139 random reactions that were searched again, with 2.5 times the effort and other random starts, 0 of 263 species and 2 of 32 saddles came out over 4 kJ/mol lower. The largest fall in a barrier was 41 kJ/mol (13%). The reaction enthalpies moved by a mean of 0.1 kJ/mol (0.04%). That leaves out 1 whose repeat hadn't ended.", "products_less_reactants": {"enthalpy_at_298_K_kJ_per_mol": {"ωB97M-V": 245.4, "PBE0-D3(BJ)": 216.0, "r²SCAN-D4": 186.3, "ωB97M(2)": 248.0}, "agreement": "The 4 values agree on its sign. They span 62 kJ/mol, or 25% of ωB97M-V's.", "its_parts_kJ_per_mol": {"ωB97M-V electronic energy": 258.6, "spin–orbit shift": -0.2, "PBE0-D3(BJ) zero-point energy": -14.2, "heating to 298 K": 1.3}, "PBE0-D3(BJ)_entropy_at_298_K_J_per_mol_K": 209, "ωB97M-V_Gibbs_energy_at_1_bar_kJ_per_mol": {"298 K": 183, "500 K": 140, "700 K": 97}, "D3(BJ)_dispersion's_part_of_PBE0's_value_kJ_per_mol": 33.3}, "the_broken_bond_in_PBE0-D3(BJ)": {"ligand": "NEtMe", "distances_Å": {"Sn–N": 2.042}, "bond_order": 0.75, "relaxed_force_constant_N_per_m": 233, "ligand's_intrinsic_charge_e": -0.36, "ligand's_Bader_charge_e": -0.53, "electronic_energy_to_part_the_unrelaxed_fragments_kJ_per_mol": 250, "their_relaxation_afterwards_kJ_per_mol": {"the rest": -19, "the ligand": -3}}, "ceilings_on_the_rate": {"method": "A rough ceiling, as no path was searched: the equilibrium constant, times the rate at which the two products would rejoin if every collision of hard spheres 5 Å across did so, and at most kT/h. A barrier to rejoining, a change of spin or the need to line up makes the real rate lower, perhaps by powers of ten. It's the forward rate alone, in the high-pressure limit, so a small molecule at a reactor's pressure can be far slower, and a surface far faster. The rates aren't checked against measurements, and an error of 10 kJ/mol changes one 8-fold at 300 °C. The methods share their entropies, whose error can be tenfold too, and isn't in the spread.", "200 °C": {"log10_of_the_rate_per_s": {"ωB97M-V": -6.3, "PBE0-D3(BJ)": -3.1, "r²SCAN-D4": 0.2, "ωB97M(2)": -6.6}, "spread_across_methods_in_powers_of_ten": 6.8, "in_ωB97M-V": {"set_by": "the products' parting", "ΔH_kJ_per_mol": 244, "log10_of_the_prefactor_of_exp(−ΔH/RT)_per_s": 20.6}}, "300 °C": {"log10_of_the_rate_per_s": {"ωB97M-V": -1.6, "PBE0-D3(BJ)": 1.1, "r²SCAN-D4": 3.8, "ωB97M(2)": -1.9}, "spread_across_methods_in_powers_of_ten": 5.6, "in_ωB97M-V": {"set_by": "the products' parting", "ΔH_kJ_per_mol": 243, "log10_of_the_prefactor_of_exp(−ΔH/RT)_per_s": 20.5}}, "400 °C": {"log10_of_the_rate_per_s": {"ωB97M-V": 1.7, "PBE0-D3(BJ)": 4.0, "r²SCAN-D4": 6.3, "ωB97M(2)": 1.5}, "spread_across_methods_in_powers_of_ten": 4.8, "in_ωB97M-V": {"set_by": "the products' parting", "ΔH_kJ_per_mol": 242, "log10_of_the_prefactor_of_exp(−ΔH/RT)_per_s": 20.5}}}, "species": [{"species": "Sn(NEtMe)4", "name": "tetrakis(ethylmethylamido)tin", "formula": "C12H32N4Sn", "spin": "singlet", "starts_relaxed": {"by the learned potential": 48, "by DFT, until clearly higher": 2}, "in_PBE0-D3(BJ)": {"bonds_to_the_centre": [{"ligand": "NEtMe", "count": 3, "distances_Å": {"Sn–N": 2.018}, "bond_order": 0.78, "relaxed_force_constant_N_per_m": 256, "ligand's_intrinsic_charge_e": -0.38}, {"ligand": "NEtMe", "count": 1, "distances_Å": {"Sn–N": 2.042}, "bond_order": 0.75, "relaxed_force_constant_N_per_m": 233, "ligand's_intrinsic_charge_e": -0.36}], "angles_degrees": {"N–Sn–N": [105, 106, 110, 111, 112, 113]}, "centre's_charge_e": {"intrinsic": 1.46, "Bader": 2.18}, "dipole_moment_D": 0.57, "highest_filled_level_eV": -5.69, "orbital_gap_eV": 5.45, "zero_point_energy_kJ_per_mol": 1156.3, "entropy_at_298_K_J_per_mol_K": 709, "strongest_harmonic_infrared_bands_[cm⁻¹,km/mol]": [[1027, 174], [1248, 113], [2947, 359], [2956, 237], [3119, 110]], "atoms_Å": "Sn 0.000 0.000 0.000; C 0.684 3.050 -2.787; C -0.278 1.995 -2.262; N 0.382 0.789 -1.817; C 0.802 -0.088 -2.881; H 1.388 3.345 -2.006; H 1.262 2.679 -3.636; H 0.142 3.938 -3.118; H -1.015 1.757 -3.048; H -0.850 2.413 -1.429; H 1.222 -1.015 -2.481; H -0.028 -0.366 -3.549; H 1.583 0.365 -3.505; C -3.340 1.903 1.763; C -2.109 1.021 1.899; N -1.036 1.402 1.007; C -0.315 2.582 1.422; H -3.730 1.859 0.744; H -3.115 2.947 1.991; H -4.125 1.578 2.450; H -1.766 1.042 2.947; H -2.387 -0.016 1.693; H -0.957 3.470 1.408; H 0.522 2.782 0.749; H 0.100 2.491 2.439; C -3.000 -0.656 -1.236; C -2.082 -1.856 -1.138; N -1.079 -1.731 -0.100; C -0.332 -2.959 0.060; H -2.450 0.261 -1.468; H -3.539 -0.499 -0.301; H -3.731 -0.803 -2.032; H -2.686 -2.746 -0.913; H -1.625 -2.048 -2.125; H 0.451 -2.847 0.811; H 0.148 -3.303 -0.871; H -0.997 -3.765 0.395; C 0.793 -0.863 3.005; C 1.991 -0.991 2.090; N 1.820 -0.306 0.835; C 2.987 -0.369 -0.008; H 0.977 -1.375 3.951; H -0.105 -1.312 2.567; H 0.577 0.185 3.221; H 2.223 -2.061 1.940; H 2.872 -0.570 2.597; H 3.259 -1.398 -0.296; H 3.855 0.058 0.511; H 2.831 0.211 -0.918"}}, {"species": "Sn(NEtMe)3", "name": "tris(ethylmethylamido)tin", "formula": "C9H24N3Sn", "spin": "doublet", "⟨S²⟩_in_ωB97M-V": 0.763, "starts_relaxed": {"by the learned potential": 48, "by DFT, until clearly higher": 2}, "in_PBE0-D3(BJ)": {"bonds_to_the_centre": [{"ligand": "NEtMe", "count": 3, "distances_Å": {"Sn–N": 2.073}, "bond_order": 0.84, "relaxed_force_constant_N_per_m": 196, "ligand's_intrinsic_charge_e": -0.29}], "angles_degrees": {"N–Sn–N": [100, 101, 102]}, "centre's_charge_e": {"intrinsic": 0.88, "Bader": 1.42}, "centre's_intrinsic_spin_population": 0.36, "dipole_moment_D": 0.44, "highest_filled_level_eV": -5.12, "orbital_gap_eV": 2.29, "zero_point_energy_kJ_per_mol": 864.3, "entropy_at_298_K_J_per_mol_K": 604, "strongest_harmonic_infrared_bands_[cm⁻¹,km/mol]": [[1018, 116], [2937, 164], [2950, 326], [2956, 106], [2972, 196]], "atoms_Å": "Sn 0.000 0.000 0.000; C 2.573 0.071 -3.447; C 2.286 -0.131 -1.966; N 1.265 0.759 -1.455; C 1.679 2.138 -1.377; H 1.661 -0.045 -4.036; H 2.982 1.062 -3.647; H 3.303 -0.663 -3.793; H 1.954 -1.164 -1.813; H 3.228 -0.026 -1.403; H 1.877 2.544 -2.375; H 2.596 2.281 -0.784; H 0.882 2.736 -0.933; C -0.819 2.032 3.065; C -0.410 2.483 1.669; N -0.973 1.729 0.573; C -2.397 1.877 0.420; H -0.351 2.658 3.827; H -0.512 0.997 3.236; H -1.900 2.091 3.207; H -0.689 3.539 1.539; H 0.682 2.445 1.592; H -2.643 2.939 0.275; H -2.733 1.326 -0.459; H -2.987 1.527 1.279; C -2.632 -1.804 0.797; C -2.224 -2.015 -0.645; N -1.422 -0.942 -1.185; C -1.116 -1.160 -2.577; H -1.764 -1.796 1.463; H -3.288 -2.611 1.129; H -3.164 -0.860 0.921; H -1.717 -2.990 -0.744; H -3.132 -2.096 -1.262; H -2.048 -1.225 -3.154; H -0.562 -2.094 -2.765; H -0.528 -0.331 -2.969"}}, {"species": "NEtMe", "name": "ethylmethylaminyl radical", "formula": "C3H8N", "smiles": "CC[N]C", "spin": "doublet", "⟨S²⟩_in_ωB97M-V": 0.754}], "run_times": ["search over shapes, conformers and spins, with the learned potential OrbMol-v2, 3 runs (12 to 49 atoms): 22 to 883 s each on 4 vCPUs (AMD EPYC, Intel Xeon).", "PBE0-D3(BJ) relaxations and vibrations, in the DFT code (49 atoms): 687 s on 32 vCPUs (AMD EPYC).", "single points in four functionals, with PBE0's charges and bond orders, in the DFT code (49 atoms): 277 s on 32 vCPUs (AMD EPYC).", "PBE0-D3(BJ) relaxations and vibrations, in the DFT code (37 atoms): 993 s on 16 vCPUs (AMD EPYC).", "single points in four functionals, with PBE0's charges and bond orders, in the DFT code (37 atoms): 244 s on 16 vCPUs (AMD EPYC).", "PBE0-D3(BJ) relaxations and vibrations, in the DFT code (12 atoms): 32 s on 4 vCPUs (AMD EPYC).", "single points in four functionals, with PBE0's charges and bond orders, in the DFT code (12 atoms): 47 s on 4 vCPUs (AMD EPYC).", "PBE0 single points without and with spin–orbit coupling, in the DFT code, 2 runs (37 to 49 atoms): 53 to 190 s each on 16 vCPUs (AMD EPYC).", "PBE0 single points without and with spin–orbit coupling, in the DFT code (12 atoms): 33 s on 4 vCPUs (AMD EPYC).", "PBE0-D3(BJ) single points of the two unrelaxed fragments, in the DFT code (37 atoms): 17 s on 16 vCPUs (AMD EPYC)."]}